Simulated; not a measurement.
{"formula": "Sr8PtSi2O14", "space_group": "C2", "property": "point defect", "of": {"defect": "O vacancy", "site": ["O", "4c", 0.0383, 0.5033, 0.7598]}, "method": {"name": "HSE06 supercell at one k-point, with the atoms held where r²SCAN left them after a search in PBEsol, and corrected for its size", "program": "VASP 6.6.1, with our DFT code for the band gap and the permittivities, and pydefect 0.10.1 for the correction", "known_error": "Seven anion vacancies' levels were 0.5 eV from measured ones on average."}, "notes": ["In such a compound of Pt, HSE06's gap may be too wide as well as too narrow, and the levels' depths err with it.", "The remaining notes are on the crystal's structure and ground state.", "In our tests on compounds of Rh, Ir, Pd, Pt or Au with oxygen or a halogen, the gap in r²SCAN was typically 30 to 50% narrower than HSE06's, which may itself be too wide."], "caution": "Some of these results are doubtful; see the notes after them.", "values": {"host_band_gap_eV": 4.03, "stable_charges": [1, 0], "further_charges_may_be_stable": true, "transition_levels": [{"charges": "+1/0", "above_valence_band_eV": 0.9, "below_conduction_band_eV": 3.13}]}, "structure": {"cell": {"a": 18.93, "b": 5.729, "c": 7.183, "beta": 110.54}, "sites": [["Sr", "4c", 0.0225, 0, 0.8007], ["Sr", "4c", 0.0924, 0.4808, 0.4596], ["Sr", "4c", 0.167, 0.5014, 0.9956], ["Sr", "4c", 0.1852, 0.9958, 0.292], ["Pt", "2a", 0, 0.5003, 0], ["Si", "4c", 0.1712, 0.9787, 0.7063], ["O", "4c", 0.0383, 0.5033, 0.7598], ["O", "4c", 0.0802, 0.261, 0.1414], ["O", "4c", 0.0799, 0.7381, 0.1406], ["O", "4c", 0.0874, 0.0205, 0.541], ["O", "4c", 0.1737, 0.0283, 0.9315], ["O", "4c", 0.1974, 0.7086, 0.6965], ["O", "4c", 0.2302, 0.1551, 0.6565]], "relaxed_in": "r²SCAN", "starting_structure": "a calculated one from the Materials Project"}, "ground_state": {"method": "r²SCAN", "program": "our DFT code", "energy_above_hull_meV_per_atom": 3, "magnetic_order": "none"}, "notes_on_the_results": {"notes": ["Charges from +2 to 0 were calculated, in a supercell of 100 atoms whose images lie 10.1 Å apart. There, at one mean-value k-point, away from Γ, VASP relaxed nine defect structures with PBEsol, and then, with r²SCAN, the best at each charge that the defect held. A relaxation stops, often at its first step in the second functional, once it is predicted to gain under 4 meV more in the first or 8 meV in the second, and that gain is counted. One that runs out of steps may have up to 50 meV left. The size correction (after Kumagai and Oba) uses a static permittivity of 12.1 to 19.3 by axis. Of three sites it is on the one that is lowest at a charge of +2, by 1.49 and 1.49 eV in PBEsol. Its other charges were started only there, and on another site its levels may differ. Of the seven sites that O has, only three were calculated.", "VASP then ran HSE06 on two of the defect's structures and on the perfect cell, with the atoms held. Those are the states that were stable in r²SCAN or might become so, and the hybrid hasn't tested any other charge. The valence-band top is the perfect cell's highest level, moved by r²SCAN's step from its k-point to the true top, and the gap of 4.0 eV is HSE06's by our DFT code. These values leave out spin–orbit coupling, which narrows the ground state's gap by 0.10 eV.", "As the Fermi level rises through the gap, the defect's charge goes from +1 to 0. (+1/0) lies 0.90 eV above the valence-band top and 3.13 eV below the conduction-band bottom. No negative state was found to be stable in the gap.", "Counting from the valence-band top, the study from r²SCAN's energies, in the same gap, has (+1/0) at 1.09 eV.", "At a charge of +1, with one unpaired electron and 62% of the atoms' spin on one Pt, its nearest Pt (at first 2.09 Å away) moves about 0.25 Å inwards, and its 2 nearest Sr (at first 2.43 Å away) move about 0.1 Å outwards. At a charge of 0, its nearest Pt (at first 2.09 Å away) moves about 0.3 Å inwards, and its 2 nearest Sr (at first 2.43 Å away) move about 0.1 Å outwards.", "No run was made at a negative charge, since the search stops where PBEsol shows no level of the defect's own for more electrons, so such a state isn't ruled out."]}, "run_times": {"this_property": ["Our DFT code, r²SCAN single point (25 atoms, 24 k-points): 17 s on 4 vCPUs (AMD EPYC).", "Our DFT code, HSE06 single point with band energies (25 atoms, 36 k-points, bands at 3 k-points): 3.5 min on 16 vCPUs (AMD EPYC).", "Our DFT code, r²SCAN single point with band energies (25 atoms, 48 k-points, bands at 4 k-points): 38 s on 4 vCPUs (AMD EPYC).", "Our DFT code, r²SCAN DFPT Γ-point phonons, permittivity and Born charges with their ground state (25 atoms, 48 k-points, further k-points of its own for the field's response): 2.1 min on 16 vCPUs (AMD EPYC).", "pydefect, finite-size charge corrections, 10 runs: 2 to 3 s each on 4 vCPUs, summing to 21 s.", "Its runs, timed or not, include those on the perfect crystal, and the semilocal search for the defect's structures."]}}